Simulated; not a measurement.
{"formula": "V5CrGa2", "space_group": "I4/mmm", "property": "optical response and colour of a metal", "method": {"name": "r²SCAN", "program": "dft", "known_error": "In our tests on 21 metals, its reflectance near 633 nm missed the measured one by 4 percentage points in the median, but by 19 to 28 in copper, TiN and AuAl₂, and in an earlier test by 38 in VN."}, "notes": ["The spectrum is that of independent particles, without local fields or spin–orbit coupling. The free electrons' damping isn't calculated, but taken as 0.1 eV. The transitions between bands are smeared by 0.1 eV, and their lifetimes, which would smooth peaks and dips, are left out.", "A reflectance is a flat surface's at normal incidence, and the colour is that of its mirror reflection in daylight. They and ε are means over polarisations. The film is free-standing and has that mean ε, and the sunlight is AM1.5G. The sphere is far smaller than the wavelength, and a value for a range is a mean over photon energy.", "These are the figures of the magnetic order that is given, and can change much with that order. The plasma energy and colour can be far off if the moments are false.", "The lowest plasmon is taken as the first energy at which ε₁ rises through zero with an ε₂ under 2, or under 5 if that zero is sharp. The strongest peak of energy loss can lie far higher. Over 8 eV ε₁ often grazes zero, so the plasmon can be many eV wide, and another zero could have counted. Its energy hasn't been tested against measurement.", "The remaining notes are on the crystal's structure and ground state.", "r²SCAN puts the magnetic metals Cr, Fe and Co too low in energy beside many of their compounds, so one that has been made can seem unstable, most of all where that element is among its competing phases.", "r²SCAN can give a metal moments that are too large, or that the real one lacks, and can choose the wrong order."], "caution": "The crystal's structure or ground state is in some doubt; see the notes after the results.", "values": {"unscreened_plasma_energy_of_free_electrons_eV": 2.7, "least_unscreened_plasma_energy_over_polarisations_eV": 1.39, "polarisation_of_plasmon_and_onset": "across c", "lowest_plasmon_eV": 18.6, "interband_onset_eV": null, "reflectance_percent": {"450 nm": 58, "550 nm": 58, "633 nm": 58, "650 nm": 58}, "permittivity_at_633_nm": {"ε1": 8.5, "ε2": 33}, "interband_ε2": {"0.5 eV": 19, "0.75 eV": 46, "1 eV": 50, "1.25 eV": 45, "1.5 eV": 38, "2 eV": 33, "3 eV": 22, "5 eV": 8.4}, "colour_CIELAB": {"L*": 81, "a*": 0, "b*": 0, "C*": 0}, "sunlight_absorbed_by_an_opaque_piece_percent": 40, "daylight_through_a_10_nm_film_percent": 14, "width_of_hyperbolic_range_eV": 0.01, "absorption_of_a_small_sphere_in_water_um2_per_um3": {"400 to 700 nm": 9.0, "700 to 1350 nm": 3.1}, "mean_interband_ε2_from_800_to_2500_nm": 43}, "structure": {"cell": {"a": 4.316, "c": 11.466}, "sites": [["V", "2a", 0, 0, 0], ["V", "8g", 0, 0.5, 0.1163], ["Cr", "2b", 0, 0, 0.5], ["Ga", "4e", 0, 0, 0.2502]], "relaxed_in": "r²SCAN", "starting_structure": "a calculated one from the Alexandria database"}, "ground_state": {"method": "r²SCAN", "program": "dft", "energy_above_hull_meV_per_atom": 74, "magnetic_order": "antiferromagnetic"}, "notes_on_the_results": {"notes": ["The free electrons' plasma energy is 2.70 eV (3.2 across c and 1.4 along c). The plasmon is given for light polarised across c, where the crystal conducts best. That polarisation's ε₁ first rises through zero at 0.38 eV, but with an ε₂ of 25 that is too damped to count as a plasmon. The lowest zero that is sharp, or has little loss, is the plasmon at 18.60 eV.", "Up to 8 eV, the mean ε₂ of the transitions between bands has a local peak of 51 at 0.9 eV. For light polarised across c, the ε₂ of the transitions between bands is already over 1 at 0.3 eV, the lowest energy that is looked at, so no onset is given. A clear window, in which it stays under 1 just above the plasmon, is looked for only where the plasmon lies under 5 eV.", "At 633 nm, depending on the polarisation, it reflects 60% across c and 54% along c, a contrast of 6 points.", "The absorption of a small sphere of it in water has no strong, clear peak between 0.5 and 5 eV, but rises to 60 μm² per μm³ by 5 eV. The sphere's plasmon needs ε₁ near −3.5 and a small ε₂.", "From 3.19 eV to 3.52 eV, ε₁ is negative for one polarisation and positive for another, and that is the widest of several such stretches. But to count as hyperbolic it has to be larger in size than ε₂ in both, and no such range is 0.05 eV wide. Within that stretch it comes nearest at 3.32 eV, where ε is −2.4 + 22i across c and 1.3 + 22i along c.", "The remaining notes are on the crystal's structure and ground state.", "Another structure of this formula, one from OQMD in space group P-4m2, lies 31 meV per atom below the crystal."]}, "run_times": {"this_property": ["r²SCAN single point with independent-particle optics (8 atoms, 864 k-points, 118 bands, k·p interpolation between the k-points, spin-polarised): 8.3 min on 4 vCPUs (Intel Xeon)."]}}